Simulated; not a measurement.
{"title": "On amorphous HfF₄, one Hf atom takes 3 OCH₃ in exchange for the surface's halide", "sort": "ligand exchange", "process": "A model of a step in thermal atomic layer etching. Materials and reagents are varied systematically, so this pair needn't be a known or workable etch.", "surface": "amorphous HfF₄. The reacting atom is one of the top Hf atoms, chosen for its low coordination. It starts with 6 F as neighbours, of which 2 F are terminal.", "notation": "Each energy is that of its equation's right side less the left, so it's negative where energy is released. What isn't in square brackets is a gas.", "series": [{"series": "On fluorides and fluorinated surfaces, a metal atom takes 3 OCH₃ in exchange for the surface's halide", "what_changes": "the surface", "here": "amorphous HfF₄"}, {"series": "On surfaces of HfF₄, a metal atom takes 3 OCH₃ in exchange for the surface's halide", "what_changes": "the face or the site", "here": "amorphous HfF₄"}, {"series": "On amorphous HfF₄, one Hf atom takes 3 of an anionic ligand in exchange for the surface's halide", "what_changes": "the ligand", "here": "OCH₃"}, {"series": "On amorphous HfF₄, one Hf atom takes one OCH₃ after another", "what_changes": "their number", "here": 3}], "method": {"slab": "The slab is the lowest of 16 melts that were quenched within about 25 ps by the learned potential PET-MAD with D3(BJ). Both its sides were relaxed in r²SCAN+rVV10 before its lowest atoms were held. For this record DFT relaxed all but the 41 held atoms of the slab's 105 (Hf₂₁F₈₄), in a periodic cell of 11.80 by 11.80 Å at 90° (1.39 nm²) that is 30 Å high.", "dft": "Plane-wave PAW DFT in our DFT code, with a cutoff of 570 eV (around which the plane waves fade out), the Γ point alone, Gaussian smearing of 0.02 eV and a dipole correction. Each gas is one molecule in a box, at the same cutoff. Structures were converged on r²SCAN+rVV10's own forces, to 0.03 eV/Å unless a doubt says otherwise, by our optimiser, in which a learned potential only chooses the next point. Each energy is then a single point with a search for lower electronic states, magnetic ones included. The values in HSE06-D3(BJ), rev-vdW-DF2, RPBE and ωB97M-V are such single points on r²SCAN+rVV10's structures, and not those methods' own minima or saddles. RPBE has no dispersion term, so can put a state that dispersion binds, as it does a large adsorbed molecule, far too high.", "search": "Each changed surface was searched with the potential PET-MAD-S 1.6, learned from r²SCAN without spin, with D3(BJ) added, in 432 to 480 relaxations from random starts, short hot dynamics, ligands placed anew and hops of anions. Only forms in which every ligand is whole and bonded to the reacting atom, and no other metal atom has moved by over 1.6 Å, were counted. Those counts include a deeper search, from new starts and with more moves of anions, for the surface with 2 OCH₃ on its Hf atom and 2 F fewer, the surface with 3 OCH₃ on its Hf atom and 3 F fewer and the surface without its Hf atom and 4 F. Molecules' shapes and spins were searched with the learned potential OrbMol-v2. DFT relaxed the lowest one or few of each, and its own lowest is given. A lower form may exist."}, "known_errors": ["This sort missed our check against the temperatures at which chlorosilanes and TiCl₄ begin to etch fluoride powders, which tests only an order. Over 17 cases, the energy of an atom's whole removal from one flat face in r²SCAN+rVV10 put 28 of 38 like pairs (74%) in the measured order, where the mark was 75% and chance gives 50%. Those cases rest on seven slabs, and no other ligand or sort of surface was tested.", "A search with twice the effort and another seed led DFT to a form of one of the changed surfaces over 0.1 eV lower in 11 of 46 repeated cases (by up to 1.33 eV). Those repeats were made without any deeper search. On halides, slabs with 1.5 to 2.1 times the atoms changed 12 cases' energies by 0.076 eV on average (2.1% of their mean size), and by at most 0.22. VASP, on the same structures and where it found the same total moments, changed 26 cases' energies by 0.035 eV on average (1.3% of their mean size), and by at most 0.18. A finer k-mesh changed 24 cases' energies by 0.007 eV on average (0.2% of their mean size), and by at most 0.08.", "With two or more ligands on the atom, one search alone can miss a far lower form. ", "Molecules and crystals passed our check of the changes between like cases, against measured or tabulated enthalpies, which include the vibrations that these energies lack. r²SCAN+rVV10's mean errors, with their shares of the enthalpies' mean size, were 0.17 eV (5%) for 19 sublimations of halides, 0.10 eV (9%) for 13 gaseous dimers and adducts, 0.31 eV (33%) for 9 gas reactions that each exchange two to four F for Cl (half of it from InF₃ alone) and 0.33 eV (35%) for 4 reactions that form gaseous acetylacetonates. In the first two groups its values mostly lie above the enthalpies. On r²SCAN+rVV10's structures the four shares were 4, 8, 50 and 52% in HSE06-D3(BJ); 11, 10, 39 and 46% in rev-vdW-DF2; 43, 42, 41 and 53% in RPBE; 4, 5, 35 and 24% in ωB97M-V.", "Energies are electronic ones, extrapolated to no smearing, with no zero-point, thermal or entropy terms and no spin–orbit coupling. They hold for this slab and coverage, and the slab's size wasn't varied for this case.", "These are differences between minima. No barrier was calculated, nor any decomposition of the ligands, and each gas is the one written molecule, though some would condense or form larger ones."], "doubts": ["An amorphous surface has many unlike sites, and this is one site of one small model."], "values": [{"quantity": "energy to take up the last ligand from its acid", "definition": "[the surface with 2 OCH₃ on its Hf atom and 2 F fewer] + CH₃OH → [the surface with 3 OCH₃ on its Hf atom and 3 F fewer] + HF", "eV": {"r²SCAN+rVV10": 0.31, "HSE06-D3(BJ)": 0.24, "rev-vdW-DF2": 0.27, "RPBE": 0.51, "ωB97M-V": 0.29}, "agreement": "The 4 methods with dispersion agree on the sign, and span 0.07 eV, or 23% of r²SCAN+rVV10's value. RPBE, without dispersion, has the same sign as r²SCAN+rVV10."}, {"quantity": "energy for the atom to leave with its ligands", "definition": "[the surface with 3 OCH₃ on its Hf atom and 3 F fewer] → [the surface without its Hf atom and 4 F] + HfF(OCH₃)₃", "eV": {"r²SCAN+rVV10": 3.91, "HSE06-D3(BJ)": 3.62, "rev-vdW-DF2": 3.14, "RPBE": 1.02, "ωB97M-V": 3.95}, "agreement": "The 4 methods with dispersion agree on the sign, and span 0.81 eV, or 21% of r²SCAN+rVV10's value. RPBE, without dispersion, has the same sign as r²SCAN+rVV10."}, {"quantity": "energy for the atom to leave as its plain halide", "definition": "[the starting surface] → [the surface without its Hf atom and 4 F] + HfF₄", "eV": {"r²SCAN+rVV10": 3.0, "HSE06-D3(BJ)": 2.72, "rev-vdW-DF2": 2.23, "ωB97M-V": 3.05}}, {"quantity": "energy of the whole removal from this site", "definition": "[the starting surface] + 3 CH₃OH → [the surface without its Hf atom and 4 F] + HfF(OCH₃)₃ + 3 HF", "eV": {"r²SCAN+rVV10": 4.31, "HSE06-D3(BJ)": 3.9, "rev-vdW-DF2": 3.46, "RPBE": 2.19, "ωB97M-V": 4.29}, "agreement": "The 4 methods with dispersion agree on the sign, and span 0.85 eV, or 20% of r²SCAN+rVV10's value. RPBE, without dispersion, has the same sign as r²SCAN+rVV10."}, {"quantity": "energy to take up the last ligand from another reagent", "definition": "[the surface with 2 OCH₃ on its Hf atom and 2 F fewer] + Si(CH₃)₃(OCH₃) → [the surface with 3 OCH₃ on its Hf atom and 3 F fewer] + SiF(CH₃)₃", "eV": {"r²SCAN+rVV10": -0.24, "HSE06-D3(BJ)": -0.27, "rev-vdW-DF2": -0.24, "RPBE": -0.1, "ωB97M-V": -0.23}, "agreement": "The 4 methods with dispersion agree on the sign, and span 0.04 eV, or 17% of r²SCAN+rVV10's value. RPBE, without dispersion, has the same sign as r²SCAN+rVV10."}, {"quantity": "energy of the whole removal from this site by that reagent", "definition": "[the starting surface] + 3 Si(CH₃)₃(OCH₃) → [the surface without its Hf atom and 4 F] + HfF(OCH₃)₃ + 3 SiF(CH₃)₃", "eV": {"r²SCAN+rVV10": 2.67, "HSE06-D3(BJ)": 2.38, "rev-vdW-DF2": 1.95, "ωB97M-V": 2.74}}], "states": {"about": "All of these are r²SCAN+rVV10's, unless a key names another method. An atom's number is its place in the cell, and a bonded neighbour is any atom within about 1.3 times the sum of the covalent radii. A slab's gap and edges are those of the whole thin slab at its k-points, surface states and underside included, so they aren't the material's own. Where a molecule has no bound empty level, its LUMO is a state of its box. The dipole is the whole cell's, and is positive where its positive end is on top. Numbers differ from state to state. Positions are those of the reacting atom, its ligands and their bonded neighbours, or of the atoms around a vacancy, with the vacuum along +z.", "each": [{"state": "the starting surface", "formula": "Hf₂₁F₈₄", "bonded_neighbours_Å": {"Hf101": "F58 1.88, F29 1.88, F81 2.06, F43 2.08, F40 2.08, F64 2.14"}, "bonds_that_tie_it_to_the_surface_Å": {"Hf101": [2.06, 2.08, 2.08, 2.14]}, "bader_charges_e": {"Hf101": 2.89}, "gap_eV": {"r²SCAN+rVV10": 6.51, "HSE06-D3(BJ)": 8.09}, "band_edges_from_the_vacuum_eV": {"r²SCAN+rVV10": {"highest_filled": -10.42, "lowest_empty": -3.9}, "HSE06-D3(BJ)": {"highest_filled": -11.54, "lowest_empty": -3.45}}, "dipole_e_Å": 0.31, "positions_Å": "F29 11.54 6.23 16.30; F40 10.16 8.56 15.70; F43 10.86 7.35 13.63; F58 8.60 5.91 16.45; F64 8.46 6.97 13.86; F81 10.44 4.86 14.20; Hf101 9.96 6.53 15.32"}, {"state": "the surface with 2 OCH₃ on its Hf atom and 2 F fewer", "formula": "Hf₂₁C₂H₆O₂F₈₂", "other_starts_relaxed_by_dft_lie_higher_by_eV": [0.0, 0.18, 0.18], "bonded_neighbours_Å": {"Hf99": "O109 1.87, O104 2.12, F29 1.90, F79 2.11, F42 2.12, F62 2.15"}, "bonds_that_tie_it_to_the_surface_Å": {"Hf99": [2.11, 2.12, 2.15]}, "ligands'_bonds_to_metal_atoms_Å": ["OCH₃: O104–Hf88 2.12, O104–Hf99 2.12", "OCH₃: O109–Hf99 1.87"], "rise_from_its_starting_place_Å": 0.06, "bader_charges_e": {"Hf99": 2.79, "O104": -1.24, "O109": -1.21, "sum over the ligands": -1.18}, "gap_eV": {"r²SCAN+rVV10": 4.88, "HSE06-D3(BJ)": 6.17}, "dipole_e_Å": 0.88}, {"state": "the surface with 3 OCH₃ on its Hf atom and 3 F fewer", "formula": "Hf₂₁C₃H₉O₃F₈₁", "other_starts_relaxed_by_dft_lie_higher_by_eV": [0.0, 0.16, 0.16], "bonded_neighbours_Å": {"Hf98": "O103 1.88, O108 1.89, O113 2.15, F78 2.12, F29 2.14, F61 2.20"}, "bonds_that_tie_it_to_the_surface_Å": {"Hf98": [2.12, 2.14, 2.2]}, "ligands'_bonds_to_metal_atoms_Å": ["OCH₃: O103–Hf98 1.88", "OCH₃: O108–Hf98 1.89", "OCH₃: O113–Hf87 2.10, O113–Hf98 2.15"], "rise_from_its_starting_place_Å": 0.1, "bader_charges_e": {"Hf98": 2.74, "O103": -1.22, "O108": -1.23, "O113": -1.24, "sum over the ligands": -1.79}, "gap_eV": {"r²SCAN+rVV10": 4.3, "HSE06-D3(BJ)": 5.57}, "band_edges_from_the_vacuum_eV": {"r²SCAN+rVV10": {"highest_filled": -7.11, "lowest_empty": -2.81}, "HSE06-D3(BJ)": {"highest_filled": -7.92, "lowest_empty": -2.35}}, "dipole_e_Å": 1.08, "positions_Å": "F29 10.91 7.66 13.84; F61 8.50 6.95 13.81; F78 10.40 4.91 14.15; Hf87 11.37 9.90 14.84; Hf98 9.96 6.56 15.41; O103 8.54 6.07 16.55; C104 7.40 5.84 17.34; H105 6.89 4.94 16.98; H106 7.69 5.69 18.38; H107 6.71 6.69 17.26; O108 11.51 6.19 16.41; C109 12.56 5.92 17.31; H110 12.98 4.94 17.10; H111 13.34 6.67 17.20; H112 12.19 5.94 18.34; O113 10.05 8.65 15.89; C114 9.47 9.16 17.11; H115 9.38 10.25 17.06; H116 8.47 8.74 17.24; H117 10.11 8.90 17.96"}, {"state": "CH₃OH", "formula": "CH₄O", "bonded_neighbours_Å": {"H1": "O2 0.96"}, "bader_charges_e": {"H1": 0.56, "O2": -1.11}}, {"state": "HF", "formula": "HF", "bonded_neighbours_Å": {"H1": "F2 0.92"}, "bader_charges_e": {"H1": 0.72, "F2": -0.72}}, {"state": "the surface without its Hf atom and 4 F", "formula": "Hf₂₀F₈₀", "other_starts_relaxed_by_dft_lie_higher_by_eV": [0.06, 0.06, 0.12, 0.28], "bonded_neighbours_Å": {"F39": "Hf86 2.06, Hf93 2.19", "F60": "Hf91 1.89", "Hf86": "F40 1.87, F39 2.06, F75 2.07, F38 2.09, F29 2.10, F41 2.11, F4 2.19", "Hf85": "F17 2.03, F23 2.03, F69 2.04, F49 2.05, F10 2.07, F77 2.08, F63 2.14", "Hf91": "F60 1.89, F30 1.95, F72 2.06, F28 2.10, F66 2.12, F59 2.15, F26 2.18", "F54": "Hf88 1.89", "F77": "Hf85 2.08, Hf99 2.17", "Hf88": "F34 1.89, F54 1.89, F79 2.11, F19 2.13, F64 2.19, F72 2.19, F8 2.30"}, "gap_eV": {"r²SCAN+rVV10": 6.17, "HSE06-D3(BJ)": 7.77}, "dipole_e_Å": 0.2, "positions_Å": "F39 10.83 -3.71 14.05; F54 17.35 -6.09 15.37; F60 8.37 -4.95 13.74; F77 12.93 -8.37 13.70; Hf85 11.38 -7.84 12.42; Hf86 11.46 -1.85 14.67; Hf88 15.67 -5.58 14.66; Hf91 7.07 -4.49 12.45"}, {"state": "HfF(OCH₃)₃", "formula": "HfC₃H₉O₃F", "bonded_neighbours_Å": {"Hf1": "O3 1.91, O8 1.91, O13 1.91, F2 1.92"}, "bader_charges_e": {"Hf1": 2.68, "F2": -0.73, "O3": -1.27, "O8": -1.27, "O13": -1.27}, "homo_lumo_gap_eV": {"r²SCAN+rVV10": 6.27, "HSE06-D3(BJ)": 6.81}, "positions_Å": "Hf1 8.13 7.56 8.86; F2 7.63 5.99 7.87; O3 7.52 9.10 7.91; C4 7.13 10.29 7.31; H5 6.63 10.09 6.36; H6 6.44 10.84 7.96; H7 8.00 10.93 7.12; O8 7.30 7.48 10.58; C9 6.76 7.52 11.86; H10 7.55 7.56 12.61; H11 6.14 6.64 12.04; H12 6.13 8.41 11.98; O13 10.03 7.59 9.04; C14 11.40 7.72 9.23; H15 11.77 8.64 8.78; H16 11.64 7.73 10.29; H17 11.93 6.88 8.76"}, {"state": "HfF₄", "formula": "HfF₄", "bonded_neighbours_Å": {"Hf1": "F5 1.89, F2 1.89, F4 1.89, F3 1.89"}, "bader_charges_e": {"Hf1": 2.78, "F5": -0.69}}, {"state": "Si(CH₃)₃(OCH₃)", "formula": "SiC₄H₁₂O", "bonded_neighbours_Å": {"Si1": "O14 1.65, C6 1.86, C10 1.87, C2 1.87"}, "bader_charges_e": {"Si1": 3.05, "C10": -0.73, "O14": -1.42}}, {"state": "SiF(CH₃)₃", "formula": "SiC₃H₉F", "bonded_neighbours_Å": {"Si1": "F2 1.61, C11 1.86, C3 1.86, C7 1.86"}, "bader_charges_e": {"Si1": 3.06, "F2": -0.88, "C11": -0.75}}]}, "run_times": ["r²SCAN+rVV10 relaxation in our DFT code, with the learned potential PET-MAD choosing the steps, 19 runs (100 to 117 atoms): 50 to 375 s each on 16 vCPUs (AMD EPYC, Intel Xeon).", "r²SCAN+rVV10 single point in our DFT code, with a search for lower electronic states, 19 runs (100 to 117 atoms): 89 to 973 s each on 16 vCPUs (AMD EPYC, Intel Xeon, Intel Xeon 6975P-C).", "search for low forms with the learned potential PET-MAD and D3(BJ), 9 runs (100 to 117 atoms): 1,126 to 3,853 s each on 16 vCPUs (AMD EPYC, Intel Xeon).", "search for low forms with the learned potential PET-MAD and D3(BJ) (105 atoms): 1,984 s on 32 vCPUs (AMD EPYC).", "rev-vdW-DF2 single point in our DFT code, with a search for lower electronic states, 5 runs (100 to 117 atoms): 50 to 147 s each on 16 vCPUs (AMD EPYC, AMD EPYC 9755, Intel Xeon 6975P-C).", "RPBE single point in our DFT code, with a search for lower electronic states, 5 runs (100 to 117 atoms): 32 to 88 s each on 16 vCPUs (AMD EPYC, AMD EPYC 9755, Intel Xeon).", "HSE06-D3(BJ) single point in our DFT code, with a search for lower electronic states (105 atoms): 20 s on one H200.", "ωB97M-V single point in our DFT code, with a search for lower electronic states (105 atoms): 47 s on one H200.", "HSE06-D3(BJ) single point in our DFT code, with a search for lower electronic states, 2 runs (113 to 117 atoms): 26 to 29 s each on one H100.", "ωB97M-V single point in our DFT code, with a search for lower electronic states, 2 runs (113 to 117 atoms): 54 to 69 s each on one H100.", "search for a molecule's low forms with the learned potential OrbMol-v2, 6 runs (2 to 18 atoms): 9 to 47 s each on 8 vCPUs (AMD EPYC, Intel Xeon).", "r²SCAN+rVV10 relaxation of a molecule in our DFT code, with the learned potential OrbMol-v2 choosing the steps, 6 runs (2 to 18 atoms): 12 to 36 s each on 16 vCPUs (AMD EPYC).", "r²SCAN+rVV10 single point of a molecule in our DFT code, with a search for lower electronic states, 5 runs (2 to 18 atoms): 32 to 57 s each on 8 vCPUs (AMD EPYC).", "rev-vdW-DF2 single point of a molecule in our DFT code, with a search for lower electronic states, 5 runs (2 to 18 atoms): 18 to 36 s each on 8 vCPUs (AMD EPYC).", "RPBE single point of a molecule in our DFT code, with a search for lower electronic states, 5 runs (2 to 18 atoms): 9 to 18 s each on 8 vCPUs (AMD EPYC).", "HSE06-D3(BJ) single point of a molecule in our DFT code, with a search for lower electronic states, 3 runs (2 to 14 atoms): 19 to 38 s each on 8 vCPUs (AMD EPYC).", "ωB97M-V single point of a molecule in our DFT code, with a search for lower electronic states, 2 runs (2 to 6 atoms): 66 to 80 s each on 8 vCPUs (AMD EPYC).", "HSE06-D3(BJ) single point in our DFT code, with a search for lower electronic states, 2 runs (100 atoms): 699 to 877 s each on 16 vCPUs (Intel Xeon).", "ωB97M-V single point in our DFT code, with a search for lower electronic states, 2 runs (100 atoms): 3,264 to 3,282 s each on 16 vCPUs (Intel Xeon).", "r²SCAN+rVV10 single point of a molecule in our DFT code, with a search for lower electronic states (17 atoms): 74 s on 16 vCPUs (AMD EPYC).", "rev-vdW-DF2 single point of a molecule in our DFT code, with a search for lower electronic states (17 atoms): 45 s on 16 vCPUs (AMD EPYC).", "RPBE single point of a molecule in our DFT code, with a search for lower electronic states (17 atoms): 26 s on 16 vCPUs (AMD EPYC).", "HSE06-D3(BJ) single point of a molecule in our DFT code, with a search for lower electronic states, 3 runs (5 to 18 atoms): 10 to 11 s each on one H200.", "ωB97M-V single point of a molecule in our DFT code, with a search for lower electronic states, 3 runs (14 to 18 atoms): 18 to 45 s each on one H200.", "ωB97M-V single point of a molecule in our DFT code, with a search for lower electronic states (5 atoms): 17 s on one H100.", "a run of our DFT code that needed more memory (14 atoms): 55 s on 8 vCPUs (AMD EPYC)."]}